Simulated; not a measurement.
{"formula": "CsPu(SO4)2", "space_group": "R-3", "property": "electric field gradients and quadrupole couplings", "method": {"name": "r²SCAN+U (U = 1 eV on Pu)", "program": "dft", "known_error": "In our tests on 74 crystals, none a known magnet or with a U, 83 quadrupole couplings lay typically 10% from the measured ones, but small ones can be far off, and in four salts with nearly degenerate d orbitals Fe's Mössbauer splittings were mostly 1.6 to 3 times too large."}, "notes": ["The gradients are for atoms at rest. Vzz is the tensor's principal value of largest size. A coupling is the size of eQVzz/h, for the isotope's tabulated quadrupole moment Q (Stone, IAEA, INDC(NDS)-0833, 2021). A site's number counts its element's sites in the structure's order.", "Spin–orbit coupling is left out, which can move the gradients at and beside Pu. In our tests it moved some heavy elements' by next to nothing, and Bi's in Bi₂Se₃ by over half.", "The gradients are those of the magnetic state, whose order, uneven filling of the orbitals or slight distortion can give a site a gradient or an asymmetry that the structure's symmetry forbids. Where it makes a site's atoms differ, the largest is given. An NQR line leaves out the hyperfine field of that order, which would split it.", "The remaining notes are on the crystal's structure and ground state.", "With spin–orbit coupling a gap in r²SCAN+U is usually too narrow, so it needn't be nearer the real one than the gap without.", "r²SCAN+U can choose the wrong magnetic order, or give one to a crystal that really has none."], "caution": "The crystal's structure or ground state is in some doubt; see the notes after the results.", "values": {"sites": {"Cs": {"Vzz_1e21_V_per_m2": 6.87, "asymmetry": 0.12, "isotope": "133Cs", "quadrupole_coupling_size_MHz": 0.57, "highest_NQR_line_MHz": 0.122}, "Pu": {"Vzz_1e21_V_per_m2": null}, "S": {"Vzz_1e21_V_per_m2": -2.84, "asymmetry": 0.08, "isotope": "33S", "quadrupole_coupling_size_MHz": 4.76, "highest_NQR_line_MHz": 2.38}, "O1": {"Vzz_1e21_V_per_m2": 12.7, "asymmetry": 0.01, "Vzz_axis": "along c (towards a neighbouring S)", "isotope": "17O", "quadrupole_coupling_size_MHz": 7.87, "highest_NQR_line_MHz": 2.36}, "O2": {"Vzz_1e21_V_per_m2": 13.7, "asymmetry": 0.08, "Vzz_axis": "towards a neighbouring S", "isotope": "17O", "quadrupole_coupling_size_MHz": 8.46, "highest_NQR_line_MHz": 2.53}}}, "structure": {"cell": {"a": 5.239, "c": 26.259}, "sites": [["Cs", "3a", 0, 0, 0], ["Pu", "3b", 0, 0, 0.5], ["S", "6c", 0, 0, 0.2409], ["O", "6c", 0, 0, 0.2961], ["O", "18f", 0.0127, 0.2725, 0.2208]], "relaxed_in": "r²SCAN+U (U = 1 eV on Pu)", "starting_structure": "a calculated one from the Alexandria database"}, "ground_state": {"method": "r²SCAN+U", "program": "dft", "energy_above_hull_meV_per_atom": 0, "magnetic_order": "ferromagnetic", "kind_of_order_is_decided_in_this_method": false}, "notes_on_the_results": {"notes": ["In 10²¹ V/m², Vzz comes out as +17.7 (asymmetry 0.21) at Pu. That isn't given as a value, since the f shell may be partly filled, and this calculation can't be relied on for which of its orbitals are filled.", "By Löwdin's projections, O1's p orbital along the axis of Vzz holds 1.44 electrons, and the two across it 1.75 each on average; O2's p orbital along the axis of Vzz holds 1.43 electrons, and the two across it 1.77 each on average. These counts move charge from anions to cations, so they compare only between sites with like neighbours, and to about 0.03 electron. In our tests such counts followed large changes of a gradient, but not always those of about 10%.", "The remaining notes are on the crystal's structure and ground state.", "The ground state's moments on plutonium are the spins alone, without the orbital moments that spin–orbit coupling brings. The real moments on plutonium, and their order, may be quite different, or they may vanish.", "The magnetic order is undecided, since the lowest states are too close to rank with confidence.", "The gap depends on the order: in r²SCAN+U and on the same k-points, another state, with opposed spins and no net moment, has a gap that is 0.06 eV wider.", "An order of the f orbitals strains the crystal by up to 1.6% and shifts atoms by up to 0.09 Å, which is averaged out in the structure that is given.", "The electrons with a U may settle in several states, and this is the lowest that a search found in this cell. An order of f orbitals can distort a crystal far more here than it really does."]}, "run_times": {"this_property": ["r²SCAN+U single point with electric field gradients (12 atoms, 192 k-points, spin-polarised): 55 s on 16 vCPUs (Intel Xeon).", "r²SCAN+U single point (12 atoms, 192 k-points, spin-polarised): 59 s on 16 vCPUs (Intel Xeon).", "Together these used 30 vCPU-minutes."]}}